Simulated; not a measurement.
{"formula": "FeInZrS3", "space_group": "Cmcm", "property": "magnetic moments under pressure", "method": {"name": "r²SCAN, from cells of slightly less and more volume with the shape and atoms relaxed, at 0 K", "program": "dft", "known_error": "In our tests of r²SCAN on three strongly magnetic metals, the net moment's fall with pressure was within 12% of the measured one in two of them, but three times too small in YFe₂, and in 29 crystals whose d ln m/d ln V was 1 or more, another meta-GGA found no magnetic order in half, and typically differed by a factor of two in the rest."}, "notes": ["The remaining notes are on the crystal's structure and ground state.", "Without a U, r²SCAN can turn an insulating sulfide or selenide with moments into a metal, as r²SCAN did GaV₄S₈ in our tests, though most such metals had no gap in HSE06 either.", "r²SCAN can give a metal moments that are too large, or that the real one lacks, and can choose the wrong order.", "r²SCAN puts the magnetic metals Cr, Fe and Co too low in energy beside many of their compounds, so this crystal's energy above the hull may be too high."], "caution": "Some of these results are doubtful; see the notes after them.", "structure": {"cell": {"a": 3.688, "b": 14.269, "c": 9.754}, "sites": [["Fe", "4c", 0, 0.4669, 0.25], ["In", "4c", 0, 0.7449, 0.25], ["Zr", "4a", 0, 0, 0], ["S", "4c", 0, 0.0667, 0.25], ["S", "8f", 0, 0.377, 0.0559]], "relaxed_in": "r²SCAN", "starting_structure": "a calculated one from the Open Quantum Materials Database"}, "values": {"log_moment_slope_with_log_volume": 0.21, "hydrostatic_bulk_modulus_GPa": 36.6}, "ground_state": {"method": "r²SCAN", "program": "dft", "energy_above_hull_meV_per_atom": 73, "magnetic_order": "ferromagnetic", "kind_of_order_is_decided_in_this_method": false}, "notes_on_the_results": {"notes": ["With 2% less and more volume (steps of 0.02 in ln V), and the shape and atoms relaxed, in the same magnetic order, the pressure changes by +0.77 and −0.69 GPa, which is a bulk modulus of 36.6 GPa. Each 1% of volume changes a by 0.23%, b by 0.59% and c by 0.18%.", "The integral of the spin density's size, which is 0.63 μB per atom, changes by −0.43% when squeezed and by +0.40% when stretched, so d ln m/d ln V is 0.21. The net moment doesn't change.", "Its elastic constants didn't settle whether the structure is mechanically stable, and these results are for it with its symmetry kept.", "The remaining notes are on the crystal's structure and ground state.", "The magnetic order is undecided, since an order that lay near or below parallel spins in rougher runs has no final run on this structure.", "A distortion to a lower symmetry shifts atoms by up to 0.07 Å, which is averaged out in the structure that is given."]}, "run_times": {"this_property": ["r²SCAN relaxation in a fixed cell, 7 runs (48 atoms, 96 k-points, spin-polarised): from 3.0 min (4 steps) to 13 min (6 steps) on 16 vCPUs, summing to 63 min."]}}